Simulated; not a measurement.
{"formula": "Ho3Ga2", "space_group": "I4/mcm", "property": "Bader charges", "method": {"name": "r²SCAN, with Bader's analysis of the density", "program": "our DFT code", "known_error": "In our tests on ten compounds of lanthanides with 4f in the core, our DFT code's charge on the lanthanide was 0.03 to 0.08 e higher than VASP's, and no other element's differed by more."}, "notes": ["Sites are numbered by element in the order of the structure's list, and are given only where an element's atoms differ by 0.05 e or more.", "A Bader charge is not an oxidation state: in a salt it's usually smaller, and in an alloy it also counts how the atoms share the space.", "Our own script averages the atoms' charges, and gives any maximum of the density on a bond between two like atoms of a non-metal or metalloid to those atoms.", "Electrons between the atoms, as in an electride, count as an atom's unless the density has a maximum there.", "The remaining notes are on the crystal's structure and ground state.", "Ho is calculated as trivalent, with its 4f electrons held in the core, so their moment and levels are left out. Its PAW file is pslibrary's, regenerated with an added f projector that was set by agreement with VASP."], "caution": "The crystal's structure or ground state is in some doubt; see the notes after the results.", "structure": {"cell": {"a": 11.529, "c": 14.679}, "sites": [["Ho", "8g", 0, 0.5, 0.1471], ["Ho", "8h", 0.1677, 0.6677, 0], ["Ho", "32m", 0.0677, 0.2022, 0.1355], ["Ga", "4a", 0, 0, 0.25], ["Ga", "4c", 0, 0, 0], ["Ga", "8h", 0.3827, 0.8827, 0], ["Ga", "16l", 0.1779, 0.6779, 0.201]], "relaxed_in": "r²SCAN", "starting_structure": "a calculated one from the Materials Project"}, "values": {"mean_charges_e": {"Ho": 1.32, "Ga": -1.98}, "charges_of_unlike_sites_e": {"Ho1": 1.21, "Ho2": 1.26, "Ho3": 1.36, "Ga1": -1.93, "Ga2": -2.06, "Ga3": -2.25, "Ga4": -1.83}, "mean_basin_volumes_Å3": {"Ho": 19.4, "Ga": 31.8}}, "ground_state": {"method": "r²SCAN", "program": "our DFT code", "energy_above_hull_meV_per_atom": 0, "magnetic_order_without_4f_moments": "ferromagnetic", "kind_of_order_is_decided_in_this_method": false}, "notes_on_the_results": {"notes": ["The remaining notes are on the crystal's structure and ground state.", "Learned potentials relaxed some other structures of this formula and put them higher, and DFT didn't calculate them, so one may still be lower.", "The magnetic order is undecided, since a rougher run with opposed spins, which are slight within the atomic spheres, ended near or below parallel spins and wasn't followed up. DFT often gives a metal weak moments, outside its 4f shells, that the real one lacks, so this one's may not be real. In the real crystal, ordered 4f spins can induce such weak moments, and set their order."]}, "run_times": {"this_property": ["Our DFT code, r²SCAN single point with Bader charges, 2 runs (40 atoms, 5×5×5 k-mesh, spin-polarised): 3.0 to 5.1 min each on 16 vCPUs."]}}